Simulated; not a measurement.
{"formula": "Pd2PTe2", "space_group": "P6_3/mmc", "property": "one free layer's structure and bands, and the energy to peel it off the crystal", "method": {"name": "r²SCAN+rVV10", "program": "dft", "known_error": "In our tests its exfoliation energies lay within the wide scatter of measurements for three crystals and 35% under the one measurement for a fourth, and of gapless layers only graphene has been compared, whose work function it put 0.3 eV too low."}, "notes": ["Energies are for each Å² that the layer has in the crystal.", "The layer's values leave out spin–orbit coupling.", "The shortest contact between the crystal's layers is Te–Te.", "The layer was relaxed with about 14 Å of vacuum between its images, keeping its symmetry, and wasn't tested for distortions or unstable vibrations. Its cell is converged to about 0.3% by its stress, with any steps made between relaxations in fixed cells.", "The space group and the ground state are the bulk crystal's, as are the sizes of the errors in the later notes, though their warnings about the method hold for the layer too."], "values": {"exfoliation_energy_meV_per_Å2": 29.7, "exfoliation_energy_meV_per_atom": 77, "exfoliation_energy_without_relaxing_the_layer_meV_per_Å2": 37.8, "layer_band_gap_eV": 0.0, "layer_states_at_fermi_level_per_eV_per_atom": 0.54, "layer_work_function_eV": 4.62, "layer_magnetic_order": "none", "layer_thickness_between_outermost_nuclei_Å": 5.92, "layer_strain_when_freed_percent": -4.7, "layer_spacing_in_the_crystal_Å": 7.98, "shortest_contact_between_layers_Å": 3.33}, "structure": {"free_layer": {"layer_group_in_its_standard_setting": "p-6m2", "cell": {"a": 3.696, "b": 3.696, "gamma": 120.0}, "columns": ["element", "x", "y", "height_Å"], "atoms": [["P", 0.3333, 0.6667, 0.0], ["Pd", 0.6667, 0.3333, -1.327], ["Pd", 0.6667, 0.3333, 1.327], ["Te", 0.0, 0.0, -2.961], ["Te", 0.0, 0.0, 2.961]], "relaxed_in": "r²SCAN+rVV10"}, "bulk_crystal": {"cell": {"a": 3.877, "c": 15.957}, "sites": [["P", "2c", "1/3", "2/3", 0.25], ["Pd", "4e", 0, 0, 0.167], ["Te", "4f", "1/3", "2/3", 0.5775]], "relaxed_in": "r²SCAN+rVV10", "starting_structure": "a guess, made by putting other elements into a known structure and scaling its cell"}}, "ground_state": {"method": "r²SCAN+rVV10", "program": "dft", "energy_above_hull_meV_per_atom": 165, "magnetic_order": "none"}, "run_times": {"this_property": ["r²SCAN+rVV10 single point, 6 runs (10 atoms, 980 k-points): 9 to 69 s each on 16 vCPUs, summing to 2.8 min.", "r²SCAN+rVV10 single point, 4 runs (5 atoms, cell with vacuum): from 9 s (225 k-points) to 42 s (196 k-points, spin-polarised) on 4 vCPUs (Intel Xeon), summing to 1.7 min.", "r²SCAN+rVV10 relaxation in a fixed cell, 7 runs (5 atoms, 196 k-points, cell with vacuum): from 13 s to 33 s (both of those: 5 steps) on 4 vCPUs (Intel Xeon), summing to 2.5 min.", "r²SCAN+rVV10 single point with band energies (5 atoms, 225 k-points, bands at 108 k-points, cell with vacuum): 19 s on 4 vCPUs (Intel Xeon).", "Together these used 62 vCPU-minutes."]}}